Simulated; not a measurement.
{"formula": "Au4InGe", "space_group": "C2/m", "property": "Bader charges", "method": {"name": "r²SCAN, with Bader's analysis of the density", "program": "our DFT code", "known_error": "In our tests on over 100 crystals, our DFT code's and VASP's mean charges of an element differed by 0.01 e in the median, and by about 0.3 e at most, in perchlorates, where our DFT code's match a calculation with all the electrons."}, "notes": ["Sites are numbered by element in the order of the structure's list, and are given only where an element's atoms differ by 0.05 e or more.", "A Bader charge is not an oxidation state: in a salt it's usually smaller, and in an alloy it also counts how the atoms share the space.", "Our own script averages the atoms' charges, and gives any maximum of the density on a bond between two like atoms of a non-metal or metalloid to those atoms.", "Electrons between the atoms, as in an electride, count as an atom's unless the density has a maximum there.", "The values leave out spin–orbit coupling."], "values": {"mean_charges_e": {"Au": -0.33, "In": 0.84, "Ge": 0.49}, "charges_of_unlike_sites_e": {"Au1": -0.3, "Au2": -0.29, "Au3": -0.37}, "mean_basin_volumes_Å3": {"Au": 21.5, "In": 19.4, "Ge": 15.2}}, "structure": {"cell": {"a": 10.748, "b": 7.475, "c": 6.096, "beta": 99.39}, "sites": [["Au", "4g", 0, 0.1871, 0], ["Au", "4i", 0.2247, 0, 0.1855], ["Au", "8j", 0.1226, 0.2924, 0.4337], ["In", "4i", 0.1712, 0, 0.7255], ["Ge", "4i", 0.4558, 0, 0.1943]], "relaxed_in": "r²SCAN", "starting_structure": "a calculated one from the Alexandria database"}, "ground_state": {"method": "r²SCAN", "program": "our DFT code", "energy_above_hull_meV_per_atom": 69, "magnetic_order": "none"}, "run_times": {"this_property": ["Our DFT code, r²SCAN single point with Bader charges (12 atoms, 392 k-points): 31 s on 16 vCPUs (Intel Xeon)."]}}